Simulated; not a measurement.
{"formula": "LiTaO3", "space_group": "Pnma", "property": "point defect", "of": {"defect": "Ni on Li's site"}, "method": {"name": "HSE06 supercell at one k-point, with the atoms held where r²SCAN left them after a search in PBEsol, and corrected for its size", "program": "VASP 6.6.1, with our DFT code for the band gap and the permittivities, and pydefect 0.10.1 for the correction", "known_error": "Twelve levels of V to Ni in five semiconductors, none an oxide or halide, lay 0.2 eV too near the valence band on average and up to 0.75."}, "notes": ["Charges from +3 to −1 were calculated, in a supercell of 80 atoms whose images lie 9.9 Å apart. There, at one mean-value k-point, away from Γ, VASP relaxed 26 defect structures with PBEsol, and then, with r²SCAN, the best at each charge that the defect held. A relaxation stops, often at its first step in the second functional, once it is predicted to gain under 4 meV more in the first or 8 meV in the second, and that gain is counted. One that runs out of steps may have up to 50 meV left. The size correction (after Kumagai and Oba) uses a static permittivity of 19 to 76 by axis.", "VASP then ran HSE06 on six of the defect's structures and on the perfect cell, with the atoms held. Those are the states that were stable in r²SCAN or might become so, with any other spin that lay lowest in PBEsol but that neither of the two could hold, and the hybrid hasn't tested any other charge. The valence-band top is the perfect cell's highest level, moved by r²SCAN's step from its k-point to the true top, and the gap of 4.2 eV is HSE06's by our DFT code. These values leave out spin–orbit coupling, which hardly changes the ground state's gap.", "Where Ni has a partly filled d or f shell, its levels are less sure, since its structures and spins come from semilocal functionals, and a hybrid too can misplace such a shell.", "Only the nearest neighbours are listed, so longer bonds may be left out.", "In such a compound of Ta, HSE06's gap may be too wide as well as too narrow, and the levels' depths err with it.", "The remaining notes are on the crystal's structure and ground state.", "In a wide-gap oxide of Ti, V, Nb, Ta, Mo or W, the gap in r²SCAN is typically 0 to 15% below the measured edge of absorption, by our tests."], "structure": {"cell": {"a": 5.076, "b": 8.499, "c": 4.702}, "sites": [["Li", "4a", 0, 0, 0], ["Ta", "4c", 0.0564, 0.25, 0.4431], ["O", "4c", 0.3917, 0.25, 0.6924], ["O", "8d", 0.2022, 0.6023, 0.7068]], "relaxed_in": "r²SCAN", "starting_structure": "a calculated one from the Materials Project"}, "values": {"host_band_gap_eV": 4.24, "stable_charges": [3, 2, 1, 0], "transition_levels": [{"charges": "+3/+2", "above_valence_band_eV": 0.49, "below_conduction_band_eV": 3.75}, {"charges": "+2/+1", "above_valence_band_eV": 1.05, "below_conduction_band_eV": 3.19}, {"charges": "+1/0", "above_valence_band_eV": 4.22, "below_conduction_band_eV": 0.02}]}, "ground_state": {"method": "r²SCAN", "program": "our DFT code", "energy_above_hull_meV_per_atom": 111, "magnetic_order": "none"}, "notes_on_the_results": {"notes": ["As the Fermi level rises through the gap, the defect's charge goes from +3 to +2, then +1, then 0. (+3/+2) lies 0.49 eV above the valence-band top and 3.75 eV below the conduction-band bottom. (+2/+1) lies 1.05 eV above the valence-band top and 3.19 eV below the conduction-band bottom. (+1/0) lies 4.22 eV above the valence-band top and 0.02 eV below the conduction-band bottom. No negative state was found to be stable in the gap.", "Counting from the valence-band top, the study from r²SCAN's energies, in the same gap, has (+3/+2) at 1.06 eV; (+2/+1) at 1.55 eV; (+1/0) at 3.99 eV.", "At a charge of +1, with two unpaired electrons and 87% of the atoms' spin on one Ni, it has 6 O at 1.98 to 2.13 Å, where Li had 4 O at 1.93 to 2.00 Å. At a charge of 0, with one unpaired electron and 88% of the atoms' spin on one Ni, it has 4 O at 1.95 to 2.01 Å, where Li had 4 O at 1.93 to 2.00 Å. At a charge of +2, with one unpaired electron and 79% of the atoms' spin on one Ni, it has 6 O at 1.85 to 2.12 Å, where Li had 4 O at 1.93 to 2.00 Å. At a charge of +3, it has 6 O at 1.85 to 1.91 Å, where Li had 4 O at 1.93 to 2.00 Å.", "The remaining notes are on the crystal's structure and ground state.", "The crystal lies 111 meV per atom above another structure of this formula, a measured one (COD 2101846) in space group R3c."]}, "run_times": {"this_property": ["Our DFT code, r²SCAN single point (20 atoms, 48 k-points): 11 s on 4 vCPUs (AMD EPYC).", "Our DFT code, HSE06 single point (20 atoms, 32 k-points): 26 s on 16 vCPUs (AMD EPYC).", "Our DFT code, r²SCAN single point with band energies (20 atoms, 108 k-points, bands at 4 k-points): 16 s on 4 vCPUs (Intel Xeon Platinum 8488C).", "Our DFT code, r²SCAN DFPT Γ-point phonons, permittivity and Born charges with their ground state (20 atoms, 48 k-points, 192-point k-mesh for the field's response in a reduced basis): 4.0 min on 16 vCPUs (AMD EPYC).", "pydefect, finite-size charge corrections, 33 runs: 2 to 3 s each on 4 vCPUs (AMD EPYC), summing to 75 s.", "Its runs, timed or not, include those on the perfect crystal, and the semilocal search for the defect's structures."]}}